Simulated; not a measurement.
{"formula": "Ag2Au", "space_group": "Cmcm", "property": "Mössbauer parameters", "of": {"nucleus": "197Au"}, "method": {"name": "r²SCAN", "program": "dft", "known_error": "Those of linear gold(I) were 11 to 38% too small, and those of square-planar gold(III) up to 1.9 mm/s off, most of all where the measured one is near zero."}, "notes": ["Spin–orbit coupling is left out, which can move the gradients at and beside Au. In our tests it moved some heavy elements' by next to nothing, and Bi's in Bi₂Se₃ by over half."], "structure": {"cell": {"a": 8.68, "b": 5.026, "c": 4.786}, "sites": [["Ag", "8g", 0.1663, 0.1661, 0.25], ["Au", "4c", 0, 0.6653, 0.25]], "relaxed_in": "r²SCAN", "starting_structure": "a calculated one from the Alexandria database"}, "values": {"sites": {"Au": {"isomer_shift_mm_per_s": null, "quadrupole_splitting_mm_per_s": -0.17, "Vzz_1e21_V_per_m2": -1.57, "asymmetry": 0.39, "Vzz_axis": "along c"}}}, "ground_state": {"method": "r²SCAN", "program": "dft", "energy_above_hull_meV_per_atom": 7, "magnetic_order": "none"}, "notes_on_the_results": {"notes": ["The parameters are for atoms at rest. Velocities are for the γ ray of 77.3 keV. The splitting has the sign of eQVzz, for the ground level's tabulated quadrupole moment Q of +547 mb (Stone, IAEA, INDC(NDS)-0833, 2021).", "At Au the isomer shift comes out as +1.14 mm/s.", "At Au, a coarser mesh of k-points changes the quadrupole splitting by 0.01 mm/s.", "By Löwdin's projections in the DFT code, Au's d orbitals hold 9.81 electrons, and dxy + dx²−y² − (dxz + dyz)/2 − dz² is 0.00, with z along the axis of Vzz. These counts move charge from anions to cations, so they compare only between sites with like neighbours, and to about 0.03 electron. A positive imbalance makes Vzz more positive, but uneven p orbitals, which aren't counted, often outweigh it.", "The isomer shift is against a source in Pt, from the density at the nucleus by a straight line that is fitted to the measured shifts of 12 sites. It misses those by nearly a fifth of their range, so the shift isn't given as a value.", "The remaining notes are on the crystal's structure and ground state.", "Another structure of this formula, one from Alexandria in space group Immm, lies 6 meV per atom below the crystal."]}, "run_times": {"this_property": ["r²SCAN single point with electric field gradients (6 atoms, 3,840 k-points): 1.8 min on 4 vCPUs (Intel Xeon).", "r²SCAN single point with electric field gradients on a coarser k-mesh as a check (6 atoms, 1,792 k-points): 51 s on 4 vCPUs (Intel Xeon).", "r²SCAN single point (6 atoms, 900 k-points): 18 s on 4 vCPUs (AMD EPYC).", "Together these used 12 vCPU-minutes."]}}